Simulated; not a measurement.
{"series": "Selective deposition: Ru(EtCp)(dmpd) [(2,4-dimethylpentadienyl)(ethylcyclopentadienyl)ruthenium], after each inhibitor, on two surfaces. The first is bare Ru(0001), and the second is amorphous SiO₂ with 4.1 OH per nm²", "what_changes": "the inhibitor", "about": "These values are gathered from the members' own records, and the series may have further members that aren't given here. A pair of members is compared in the methods that have both. The methods disagree on it if two put it in opposite orders, each by more than any stated margin, and it's otherwise too close to tell if one is within that margin. Signs are counted likewise. A percentage is null where the mean size is within the margin. Agreement between methods doesn't show that they're right.", "quantities": [{"quantity": "the inhibitor's binding energy on the first clean surface less that on the second, in eV, which is negative where the first binds it more strongly", "methods_and_checks": ["Plane-wave PAW DFT, on periodic slabs. Learned potentials quenched any glass and proposed the poses and paths, and r²SCAN+rVV10 refined the lowest, so it gives the structures, bond lengths and charges. The other functionals' energies are single points on those structures, with hybrids only where the slab has a gap. A lower pose or path may exist, and only a few sorts of first reaction were searched. This method's transition states missed our check against measurements: r²SCAN+rVV10 put 18 of 19, mostly of small molecules on silicon and metals, lower against the gas than experiments do, and was off by 0.38 eV on average (76% of their mean size, or 3.7 decades in a rate at 250 °C), and rev-vdW-DF2 by 0.30 eV (59%). A second check judged r²SCAN+rVV10's mean errors by pass marks that we fixed beforehand. Its measurements are mostly of small molecules, and its desorptions mostly of weakly bound ones, near 200 K. The 55 free-energy barriers to desorption from metals were 22% off, mostly too high, which passes, but is no better than guessing one value for all (rev-vdW-DF2 was 30% off, mostly too low, and misses). Without Au and Ag r²SCAN+rVV10's error is 32%, which would miss. The 31 on bare oxides and graphite were 18% off, which passes (rev-vdW-DF2 was 29% off, and misses). The 20 prefactors of desorption were 1.5 decades off, mostly too high, which only just passes, but is no better than guessing one value for all. The 16 free-energy barriers to a first reaction on metals were 26% off, mostly too low, which misses (rev-vdW-DF2 was 26% off, mostly too low, and misses). The 14 free-energy barriers to a layer's decomposition on metals were 51% off, mostly too high, which misses, and is no better than guessing one value for all (rev-vdW-DF2 was 50% off, and misses). The worst was four times too high, in a perfect layer that left its fragments no free site, and 3 more layers gave no value. The 10 chances that a precursor reacts at a collision were 4.2 decades off, too high in 8, which misses, and is no better than guessing one value for all (rev-vdW-DF2 was 4.0 decades off, too high in 8, and misses). About half of those references are our estimates from the dose that saturates a face, whereas the calculation is for its best site. The 12 chances that H₂ or CH₄ reacts at a collision with a metal were 1.6 decades off, too high in 12, which passes (rev-vdW-DF2 was 1.0 decades off, too high in 10, and passes). The 43 full layers' densities were 27% off, which misses. On metals the outcome was right for 42 of 43 molecules that react on heating, and 18 of 27 that leave whole, which misses. Another 5 of its slowest cases hadn't ended. No rate was checked for a precursor of Mo, Ru or Hf, on a native oxide, or for any precursor on a layer. These are calculated steps on ideal slabs, and no forecast of whether or where a film grows, even where the methods agree. A rule that we built on such steps called 22 of 50 published cases of selective deposition rightly (44%), where always saying “no selectivity” gets 25."], "members": [{"member": "AcOH [acetic acid]", "r²SCAN+rVV10": -0.01, "rev-vdW-DF2": 0.13, "optB88-vdW": 0.24}, {"member": "BuSH [butanethiol]", "r²SCAN+rVV10": -1.14, "rev-vdW-DF2": -0.87, "optB88-vdW": -0.57}, {"member": "EtOH [ethanol]", "r²SCAN+rVV10": -0.01, "rev-vdW-DF2": 0.16, "optB88-vdW": 0.26}, {"member": "Hacac [acetylacetone (enol)]", "r²SCAN+rVV10": -1.01, "rev-vdW-DF2": -0.6, "optB88-vdW": -0.2}, {"member": "Si(nPr)(OMe)₃ [trimethoxy(propyl)silane]", "r²SCAN+rVV10": -0.44, "rev-vdW-DF2": -0.07, "optB88-vdW": 0.13}, {"member": "SiMe₂(NMe₂)₂ [bis(dimethylamino)dimethylsilane]", "r²SCAN+rVV10": -0.78, "rev-vdW-DF2": -0.4, "optB88-vdW": -0.21}, {"member": "SiMe₃(NMe₂) [(dimethylamino)trimethylsilane]", "r²SCAN+rVV10": -0.37, "rev-vdW-DF2": -0.04, "optB88-vdW": 0.14}, {"member": "aniline", "r²SCAN+rVV10": -2.34, "rev-vdW-DF2": -2.0, "optB88-vdW": -1.44}, {"member": "butanal", "r²SCAN+rVV10": -0.48, "rev-vdW-DF2": -0.21, "optB88-vdW": 0.08}, {"member": "hexyne [3-hexyne]", "r²SCAN+rVV10": -2.7, "rev-vdW-DF2": -2.38, "optB88-vdW": -2.03}]}]}